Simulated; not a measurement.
{"formula": "Au2InSbSe4", "space_group": "P1", "property": "orbital make-up of the electronic states", "method": {"name": "r²SCAN+rVV10, with Löwdin's projections of the states", "program": "our DFT code", "known_error": "In our tests on 61 crystals, our DFT code and VASP agreed within 0.05 eV on a centre and 1 point on a share nine times in ten, but another choice of orbitals often changes a share by 10 to 60% of itself, and typically moves a centre by 0.1 eV, or by 0.3 for an early metal's d and 0.7 for a metal's p."}, "notes": ["Our DFT code projects the states on free atoms' orbitals, made orthogonal by Löwdin's method, and our own script averages over energy, so counts and shares are approximate.", "A shell's centre is the mean energy of the middle 80% of its filled states, over all its element's atoms, and its marks are the means around their 10% and 90% points. Its count includes its share of the bonds, so a formally empty shell has one too.", "Energies are from the valence-band top, and states are counted down to −12 eV, or −17 for In 5s, In 5p, Sb 5s, Sb 5p and Se 4p. A shell may have gaps between its marks, so its centre is a mean and needn't be a level. Weight in a distant band can pull a mark far out, and the centre too.", "The shares of the highest filled and the lowest empty state are means over any states that are degenerate with them. Those within 0.3 eV can differ, since a flatter band nearby can outweigh that state.", "The rest of the states lies in shells that aren't named, such as most elements' outer s, or in no orbital, as between the atoms. Most metals' empty p shells aren't projected on, so their neighbours' counts and shares take in part of that weight.", "These states are calculated without spin–orbit coupling, which would split Au 5d, In 5p, Sb 5p and Se 4p.", "The remaining notes are on the crystal's structure and ground state.", "Without spin–orbit coupling, a narrow gap in r²SCAN+rVV10 of a compound of Sb, Te, Hg or Tl can be too wide as well as too narrow."], "structure": {"cell": {"a": 5.567, "b": 6.774, "c": 6.872, "alpha": 109.42, "beta": 88.88, "gamma": 111.81}, "sites": [["Au", "1a", 0, 0, 0], ["Au", "1a", 0.0293, 0.4989, 0.5453], ["In", "1a", 0.7557, 0.4682, 0.0128], ["Sb", "1a", 0.5491, 0.9504, 0.2831], ["Se", "1a", 0.0586, 0.7584, 0.3662], ["Se", "1a", 0.4037, 0.2603, 0.2258], ["Se", "1a", 0.5537, 0.7077, 0.8815], ["Se", "1a", 0.9128, 0.2233, 0.7209]], "relaxed_in": "r²SCAN+rVV10", "starting_structure": "a calculated one from the Alexandria database"}, "values": {"filled_shells": {"Au 5d": {"electrons_per_atom": 9.6, "centre_eV": -3.29, "lower_mark_eV": -4.9, "upper_mark_eV": -1.8}, "In 5s": {"electrons_per_atom": 1.1, "centre_eV": -6.13, "lower_mark_eV": -12.7, "upper_mark_eV": -2.7}, "In 5p": {"electrons_per_atom": 1.6, "centre_eV": null, "lower_mark_eV": null, "upper_mark_eV": -1.4}, "Sb 5s": {"electrons_per_atom": 1.9, "centre_eV": -8.56, "lower_mark_eV": -12.6, "upper_mark_eV": -1.7}, "Sb 5p": {"electrons_per_atom": 2.5, "centre_eV": null, "lower_mark_eV": null, "upper_mark_eV": -1.5}, "Se 4p": {"electrons_per_atom": 4.5, "centre_eV": -2.94, "lower_mark_eV": -5.8, "upper_mark_eV": -0.8}}, "shares_within_0.3_eV_of_the_valence_band_top_percent": {"Se 4p": 68, "Au 5d": 13, "Sb 5s": 7, "Sb 5p": 4, "In 5p": 1, "the rest": 6}, "shares_within_0.3_eV_of_the_conduction_band_bottom_percent": {"Sb 5p": 40, "Se 4p": 25, "In 5p": 11, "Au 5d": 4, "In 5s": 1, "the rest": 19}, "shares_of_the_highest_filled_state_percent": {"Se 4p": 65, "Au 5d": 14, "Sb 5s": 9, "Sb 5p": 3, "In 5p": 2, "the rest": 7}, "shares_of_the_lowest_empty_state_percent": {"Sb 5p": 39, "Se 4p": 22, "In 5p": 15, "Au 5d": 3, "the rest": 21}}, "ground_state": {"method": "r²SCAN+rVV10", "program": "our DFT code", "energy_above_hull_meV_per_atom": 125, "magnetic_order": "none"}, "notes_on_the_results": {"notes": ["Part of In 5p lies far down, among the s bands, which pull its lower mark down to −13.5 eV, and can pull its centre too, which comes out at −5.59 eV, so neither is given as a value.", "Part of Sb 5p lies far down, among the s bands, which pull its lower mark down to −9.8 eV, and can pull its centre too, which comes out at −3.86 eV, so neither is given as a value."]}, "run_times": {"this_property": ["Our DFT code, r²SCAN+rVV10 single point with density of states (8 atoms, 150 k-points, 990-point k-mesh for the density of states): 80 s on 16 vCPUs (AMD EPYC)."]}}